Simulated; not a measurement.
{"guest": "Pt", "face": "TiSi(210)", "about": "Pt in place of Ti, from the face inwards. That bears on whether it gathers at the face of a growing film of TiSi, or is buried in it. The face was cut from the crystal with a = 6.52, b = 3.63, c = 4.99 Å, with Si and Ti outermost.", "method": "Plane-wave PAW DFT in VASP 6.6.1, with its usual datasets at 450 eV. rev-vdW-DF2 made the structures, from the proposals of the learned potential PET-MAD. RPBE, BEEF-vdW and r²SCAN+rVV10 are single points on those, with all lengths scaled to each one's own lattice. The face is an ideal one, in a small cell with no other defect, and energies are electronic unless they say otherwise. The slab is Ti40Si40, 10.6 Å thick with its lowest 24 atoms held, in a cell of 0.97 nm² by 24 Å. Its k-mesh is 2×2 shifted for structures and 3×4 shifted for energies, which are extrapolated from a Gaussian smearing of 0.2 eV, and have a dipole correction. The slab's runs have no spin, and each state was tested for a magnet from one start in rev-vdW-DF2. Against rev-vdW-DF2's, lengths are +1.0% in RPBE, +0.1% in BEEF-vdW, -0.2% in r²SCAN+rVV10. The guest is counted from solid Pt, and the atom that it replaces from solid Ti, which needn't be in equilibrium with this compound.", "search": "One Ti atom was replaced in each of 4 of its planes. At each site, PET-MAD relaxed 32 starts up to 1.5 Å off the site, and DFT the lowest one or two that stayed within 2.4 Å of it and left the other atoms on theirs. Any structure in which whole planes of the film had slid was set aside, even if lower, since these values are for the unfaulted film. The guest may be lower between the atoms, on top of the face, or where a neighbour has filled the site, none of which is sought here, and nor is any barrier.", "known_errors": ["Our check against measurements, mostly quoted ones, had only lone atoms in pure metals, with no halogen and only two on a lattice site. It added the interstitials' zero-point energies. For the deepest H's energy against the enthalpy of solution in the bulk, in 14 cases (H), rev-vdW-DF2 was off by a mean 0.11 eV (24% of their mean size), and by 21% in the changes between them, which met our mark. The first figure is 42% in RPBE, 52% in BEEF-vdW and 23% in r²SCAN+rVV10. For the face's state against the deepest, beside the enthalpy of segregation, in 15 cases (C, S, Si and H), rev-vdW-DF2 was off by a mean 0.29 eV (23% of their mean size), and by 56% in the changes between them, which missed our mark. The first figure is 25% in RPBE, 25% in BEEF-vdW and 30% in r²SCAN+rVV10. Those on a lattice site were off by 0.70 eV (50%) and 0.75 eV (79%), against measurements that we had marked beforehand as weak.", "In random samples, the differences between a case's states and tops moved by a mean 0.01 eV (1% of their mean size) and at most 0.10 eV, in 174 cases, with two more k-points each way in rev-vdW-DF2. Lone atoms' formation energies then moved by a mean 0.01 eV (1% of their mean size) and at most 0.14 eV, in 171 cases. The Bader charges' grid wasn't tested.", "Our DFT code, a second code with its own datasets, differed on the energies between states and tops by a mean 0.02 eV (1% of their mean size) and at most 0.14 eV, in 122 cases, and in r²SCAN+rVV10 by a mean 0.02 eV (1% of their mean size) and at most 0.15 eV, in 122 cases. It didn't repeat the formation energies.", "On lattice sites, a larger slab moved those differences in rev-vdW-DF2 by a mean 0.11 eV (13% of their mean size) and at most 0.53 eV, in 18 cases, and the formation energies by a mean 0.09 eV (5% of their mean size) and at most 0.59 eV, in 20 cases.", "Between the atoms, a larger slab moved those differences in rev-vdW-DF2 by a mean 0.08 eV (4% of their mean size) and at most 0.37 eV, in 9 cases, and the formation energies by a mean 0.05 eV (4% of their mean size) and at most 0.20 eV, in 9 cases.", "With three times the starts, on the same potential, 1 of 119 states and 1 of 15 tops were new or over 0.05 eV lower."], "sites": [{"site_under_the_outermost_atoms_Å": 0.4, "the_guest_lies": "in the site", "formation_energy_eV": {"rev-vdW-DF2": -0.01, "RPBE": -0.08, "BEEF-vdW": -0.02, "r²SCAN+rVV10": 0.02, "range": "0.10 eV, of values near zero", "signs": "too near zero to tell"}, "energy_over_that_at_5.1_Å_eV": {"rev-vdW-DF2": -1.75, "RPBE": -1.71, "BEEF-vdW": -1.75, "r²SCAN+rVV10": -1.86, "range": "0.15 eV, 8% of their mean size", "signs": "agree"}, "in_rev-vdW-DF2": {"move_off_the_site_Å": 0.19, "height_over_the_clean_face's_outermost_atoms_Å": -0.61, "nearest_neighbours_Å": {"Si": [2.38, 2.47, 2.54, 2.64, 2.66], "Ti": [2.9]}, "bader_charge_e": -1.22, "largest_move_of_a_film_atom_Å": 0.09, "it_and_its_neighbours_Å": "Pt 0.00 0.00 -0.61; Si 0.93 -0.93 -2.59; Si -1.57 1.91 -0.67; Si 2.26 1.00 0.00; Si -1.52 -2.07 0.02; Si 0.72 -2.56 -0.66; Ti -0.74 1.02 -3.22"}}, {"site_under_the_outermost_atoms_Å": 0.8, "the_guest_lies": "in the site", "formation_energy_eV": {"rev-vdW-DF2": 0.65, "RPBE": 0.58, "BEEF-vdW": 0.62, "r²SCAN+rVV10": 0.75, "range": "0.17 eV, 26% of their mean size", "signs": "agree"}, "energy_over_that_at_5.1_Å_eV": {"rev-vdW-DF2": -1.09, "RPBE": -1.06, "BEEF-vdW": -1.11, "r²SCAN+rVV10": -1.13, "range": "0.07 eV, 6% of their mean size", "signs": "agree"}, "in_rev-vdW-DF2": {"move_off_the_site_Å": 0.11, "height_over_the_clean_face's_outermost_atoms_Å": -0.94, "nearest_neighbours_Å": {"Si": [2.43, 2.55, 2.59, 2.62, 2.75, 2.83]}, "bader_charge_e": -1.09, "largest_move_of_a_film_atom_Å": 0.07, "it_and_its_neighbours_Å": "Pt 0.00 0.00 -0.94; Si 0.09 -0.05 -3.37; Si 2.54 -0.03 -0.69; Si -0.63 2.33 0.01; Si -2.34 -1.17 -0.73; Si -2.15 0.44 -2.60; Si 1.61 -2.12 0.00"}}, {"site_under_the_outermost_atoms_Å": 3.1, "the_guest_lies": "in the site", "formation_energy_eV": {"rev-vdW-DF2": 1.5, "RPBE": 1.42, "BEEF-vdW": 1.53, "r²SCAN+rVV10": 1.67, "range": "0.25 eV, 16% of their mean size", "signs": "agree"}, "energy_over_that_at_5.1_Å_eV": {"rev-vdW-DF2": -0.23, "RPBE": -0.22, "BEEF-vdW": -0.2, "r²SCAN+rVV10": -0.2, "range": "0.03 eV, 14% of their mean size", "signs": "agree"}, "in_rev-vdW-DF2": {"move_off_the_site_Å": 0.47, "height_over_the_clean_face's_outermost_atoms_Å": -2.69, "nearest_neighbours_Å": {"Si": [2.53, 2.56, 2.6, 2.61, 2.61, 2.98], "Ti": [2.73]}, "bader_charge_e": -1.11, "largest_move_of_a_film_atom_Å": 0.3, "it_and_its_neighbours_Å": "Pt 0.00 0.00 -2.69; Si -2.15 -1.16 -3.35; Si 1.68 -1.93 -2.54; Si 0.28 -1.14 -0.37; Si -0.58 2.54 -2.53; Si 2.51 0.15 -3.39; Ti -0.36 1.32 -0.33; Si 0.20 0.09 -5.66"}}, {"site_under_the_outermost_atoms_Å": 5.1, "the_guest_lies": "in the site", "formation_energy_eV": {"rev-vdW-DF2": 1.73, "RPBE": 1.63, "BEEF-vdW": 1.73, "r²SCAN+rVV10": 1.87, "range": "0.24 eV, 14% of their mean size", "signs": "agree"}, "in_rev-vdW-DF2": {"move_off_the_site_Å": 0.08, "height_over_the_clean_face's_outermost_atoms_Å": -5.14, "nearest_neighbours_Å": {"Si": [2.5, 2.54, 2.56, 2.57, 2.61, 2.78, 2.84]}, "bader_charge_e": -1.05, "largest_move_of_a_film_atom_Å": 0.06, "it_and_its_neighbours_Å": "Pt 0.00 0.00 -5.14; Si -1.55 1.87 -5.74; Si -1.49 -2.06 -4.95; Si -0.09 -0.09 -2.58; Si 0.94 -0.83 -7.39; Si 2.37 1.08 -4.98; Si 0.74 -2.61 -5.75; Si 0.86 2.01 -3.33"}}], "run_times": ["rev-vdW-DF2 single points on a crystal at several volumes in VASP, 3 runs (1 to 8 atoms): 353 to 549 s each on 16 vCPUs (AMD EPYC, Intel Xeon).", "RPBE single points on a crystal at several volumes in VASP, 3 runs (1 to 8 atoms): 21 to 211 s each on 16 vCPUs (AMD EPYC, Intel Xeon).", "BEEF-vdW single points on a crystal at several volumes in VASP, 3 runs (1 to 8 atoms): 467 to 566 s each on 16 vCPUs (AMD EPYC, Intel Xeon).", "r²SCAN+rVV10 single points on a crystal at several volumes in VASP, 3 runs (1 to 8 atoms): 132 to 863 s each on 16 vCPUs (AMD EPYC).", "a search with the learned potential PET-MAD, 5 runs (80 atoms): 68 to 91 s each on 16 vCPUs (AMD EPYC).", "rev-vdW-DF2 relaxation of a slab in VASP, with the learned potential PET-MAD choosing the steps, 6 runs (80 atoms): 752 to 1,929 s each on 16 vCPUs (AMD EPYC, Intel Xeon).", "rev-vdW-DF2 single point on a slab in VASP, with Bader's charges by critic2, 5 runs (80 atoms): 996 to 4,116 s each on 16 vCPUs (AMD EPYC, Intel Xeon).", "RPBE, BEEF-vdW and r²SCAN+rVV10 single points on a slab in VASP, 5 runs (80 atoms): 5,874 to 7,250 s each on 16 vCPUs (AMD EPYC, Intel Xeon).", "rev-vdW-DF2 test for spin in VASP, 5 runs (80 atoms): 1,394 to 6,250 s each on 16 vCPUs (AMD EPYC, Intel Xeon)."]}